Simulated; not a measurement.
{"formula": "ZrBe2", "space_group": "P6/mmm", "property": "dilute substitutional solute", "of": {"solute": "Mo"}, "method": {"name": "r²SCAN supercell, relaxed in a fixed cell and corrected for its strain", "program": "dft", "known_error": "In pure non-magnetic metals, plain r²SCAN missed 22 measured heats of solution by 0.13 eV on average and up to 0.5, 32 changes of volume by 0.6 Å³ and up to 3.8, with transition metals' the worst, and 18 bindings with a vacancy by 0.07 eV and up to 0.2, and all three heats at saturation were 0.3 to 0.7 eV too high; no compound was checked."}, "notes": ["One atom of Mo took the place of one of Zr or Be in a supercell of 48 atoms that repeats every 9.3 Å, and the atoms were relaxed in the fixed cell. Each of two unlike sites was calculated."], "caution": "The crystal's structure or ground state is in some doubt; see the notes after the results.", "values": {"replaces": "Zr", "heat_of_solution_from_its_element_eV": 0.42, "chemical_potential_of_the_replaced_atom_for_that_heat_from_its_element_eV": 0.0, "heat_of_solution_at_saturation_eV": 0.86, "change_of_volume_Å3_per_solute_atom": -11.6, "strongest_binding_with_a_neighbouring_vacancy_that_is_not_rare_at_that_chemical_potential_eV": null}, "structure": {"cell": {"a": 3.816, "c": 3.247}, "sites": [["Zr", "1a", 0, 0, 0], ["Be", "2d", "1/3", "2/3", 0.5]], "relaxed_in": "r²SCAN", "starting_structure": "a calculated one from the Materials Project"}, "ground_state": {"method": "r²SCAN", "program": "dft", "energy_above_hull_meV_per_atom": 23, "magnetic_order": "none"}, "notes_on_the_results": {"notes": ["With a lone vacancy of Zr, a check fails. The crystal itself has a lower form, into which the defect lets it relax. With the atom put back, the supercell of 48 atoms relaxes to 5 meV per atom under the crystal, or 0.24 eV in all. There Be has moved furthest, by 0.12 Å, and to within 0.1 Å the space group is P6_3/mmc. In a metal, so small a gain may come from the sampling of k-points. So any figure below for the binding energy is only as calculated, and doesn't count as a value.", "Its heat of solution on Zr is 0.42 eV, counted from bcc Mo (space group Im-3m). By these energies the host lies above a mixture of other phases, and so can't grow in equilibrium. The conditions that those would set stand in for its growth, with a chemical potential, counted from the element at 0 K, of 0.00 eV for Zr. The heat would be 1.14 eV on Be. At saturation the heat on Zr is 0.86 eV, with chemical potentials, counted from the elements at 0 K, of −0.44 eV for Mo and 0.00 eV for Zr, in equilibrium with elemental Zr, solid ZrBe₅ from the Materials Project and solid ZrMo₂Be₉ from OQMD. That heat depends on how stable solid ZrMo₂Be₉ really is, for which only a predicted structure was used. The higher the heat at saturation, the less dissolves. The host lies 23 meV per atom above its competing phases of other formulas, and is taken as level with them for the chemical potentials, which is a convention: setting them by the host and some of those phases could move a heat by many times that much.", "With the Mo on Zr, relaxing moves the nearest atoms: 12 Be by 0.12 Å inwards; 2 Zr by 0.04 Å inwards. The Mo stays on the site, and as nearest neighbours has 12 Be at 2.61 Å and 2 Zr at 3.20 Å. By the cell's stress and the host's bulk modulus, each atom of Mo would shrink the crystal by 11.6 Å³, or 85% of a mean atom's volume. For the fixed cell's strain, 0.05 eV has been taken off its energy there. For a large misfit, larger cells changed the heats by up to 0.2 eV in our three tests, and may change them by more. The Mo has next to no moment.", "On Be the Mo would change the volume by +7.4 Å³, and has 3 Be at 2.35 Å and 6 Zr at 2.73 Å.", "Its binding energy with a vacancy of Be at 2.74 Å is −0.40 eV, so they repel. There the Mo, which is on Zr, moves 0.13 Å away from the empty site. With other neighbours it is 0.15 eV for Zr at 3.82 Å and 0.07 eV for Zr at 3.25 Å. Each is counted from the solute and the vacancy in cells of their own, with every cell corrected for its strain. A lone vacancy takes 1.42 eV on Be and 4.61 eV on Zr, in the growth for which the heat of solution is given. A kind that takes over 0.3 eV more than the cheapest is rare, and its binding doesn't count. Each cell is also set against the host as that relaxes once the cell's defects are undone. Against the undistorted host, the binding of −0.40 eV would be −0.16 eV.", "With a vacancy of Zr at 3.82 Å, a check fails. The crystal itself has a lower form, into which the defect lets it relax. With the atom put back, the supercell of 48 atoms relaxes to 5 meV per atom under the crystal, or 0.24 eV in all. There Be has moved furthest, by 0.11 Å, and to within 0.1 Å the space group is P6_3/mmc. In a metal, so small a gain may come from the sampling of k-points. It seems to shift the Fermi level of so small a supercell, which can make its energy far too high. That bears only on the figures for a pair that doesn't count.", "No site between the atoms was calculated. Each cell was relaxed again after the Mo, or a lone vacancy's neighbour, had been pushed 0.3 Å off its place, so that no symmetry could hold it. That lowered the cell's energy by 0.32 eV for the lone vacancy of Zr, and the results above are for that form. That relaxation also gained 0.08 eV for the lone vacancy of Be, but a later run or check failed there, so the results above leave that out. A lower form may still have been missed. Zero-point motion and the entropy of vibrations are left out.", "The remaining notes are on the crystal's structure and ground state.", "Learned potentials relaxed some other structures of this formula and put them higher, and DFT didn't calculate them, so one may still be lower."]}, "run_times": {"this_property": ["Choice of a supercell: 2 s on 16 vCPUs (AMD EPYC).", "r²SCAN single point, 28 runs: from 12 s (3 atoms, 3,920 k-points) to 10 min (47 atoms, 245 k-points, spin-polarised) on 16 vCPUs (Intel Xeon), summing to 48 min.", "r²SCAN relaxation in a fixed cell, 25 runs (3×3×3 k-mesh): from 10 s (48 atoms, 4 steps) to 2.5 min (47 atoms, spin-polarised, 6 steps) on 16 vCPUs (Intel Xeon), summing to 20 min.", "Together these used 18 vCPU-hours.", "Its runs, timed or not, include those on the perfect crystal, but not any shared ones behind its elements' energies and its competing phases."]}}